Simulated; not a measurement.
{"formula": "Tl2SrNpSe4", "space_group": "P2/m", "property": "relaxed structure and formation energy", "method": {"name": "r²SCAN+rVV10", "program": "dft", "known_error": "On compounds of Pa to Cm in our tests, with or without rVV10, it missed over 50 measured formation enthalpies by 0.07 to 0.08 eV per atom and 147 volumes by 2.2% on average."}, "notes": ["A learned potential took the relaxation's first steps, and DFT finished it. No distortion of lower symmetry was looked for, except any that an order of spins or orbitals brings, so the crystal may be unstable against one.", "The values with spin–orbit coupling rest on a further run, with no atom moved and the spins started along c. All the others leave it out. With Pa to Cm we haven't tested the coupling's effect on the formation energy against measurement, and it can differ much between functionals and between programs.", "The hull is built from a list of measured and predicted phases of these elements, in the same method. Most of those were relaxed by a learned potential and then loosely by DFT, which in a few left the potential's cell as it was.", "In our tests the cohesive energies of Th to Cm missed by up to 1 eV per atom.", "Without spin–orbit coupling, which lowers free atoms of Tl, Pb, Bi and Po, the cohesive energy is too high.", "A label such as Tl1 counts that element's sites, in the structure's order.", "Our list of phases has no other structure of this formula, so none was compared.", "A partly filled 5f shell has several states in r²SCAN, and a calculation can end in one that is up to 0.1 eV per atom above the lowest, with another gap and another ranking of the magnetic orders.", "The moments on neptunium are the spins alone, without the orbital moment, which opposes the spin and is usually as large or larger. The real moments on neptunium, and their order, may be quite different, or they may vanish.", "Neptunium has no stable isotope, so this crystal is radioactive.", "r²SCAN+rVV10 can choose the wrong magnetic order, or give one to a crystal that really has none."], "caution": "Some of these results are doubtful; see the notes after them.", "values": {"formation_energy_eV_per_atom": -1.375, "energy_above_hull_meV_per_atom": 26, "cohesive_energy_eV_per_atom": 4.17, "band_gap_eV": 0.43, "gap_is_direct": false, "least_direct_gap_eV": 0.84, "density_g_per_cm3": 7.15, "volume_Å3_per_atom": 30.47, "magnetic_order": "antiferromagnetic", "kind_of_order_is_decided_in_this_method": true, "net_moment_μB_per_formula_unit": 0.0, "formation_energy_with_spin_orbit_eV_per_atom": -1.332, "band_gap_with_spin_orbit_eV": 0.36, "dimensions_of_bonding": 3, "is_polar": false, "nearest_neighbours_Å": {"Np–Se": 2.79, "Sr–Se": 3.06, "Tl–Se": 3.21}, "neighbours": {"Tl1": "6 Se (4 at 3.39 and 2 at 3.46 Å) [TlSe₆ octahedron, angles 79 to 101°]", "Tl2": "6 Se (2 at 3.21 and 4 at 3.24 Å) [TlSe₆ octahedron, angles 77 to 103°]", "Sr": "6 Se (4 at 3.06 and 2 at 3.07 Å) [SrSe₆ octahedron, angles 82 to 98°]", "Np": "6 Se (2 at 2.79 and 4 at 2.89 Å) [NpSe₆ octahedron, angles 84 to 96°]", "Se1": "1 Np at 2.79 Å, 2 Sr at 3.06 Å and 3 Tl (2 at 3.24 and 1 at 3.46 Å)", "Se2": "2 Np at 2.89 Å, 1 Sr at 3.07 Å and 3 Tl (1 at 3.21 and 2 at 3.39 Å)"}, "lowest_mixture_of_other_formulas": [{"formula": "Tl4NpSe4", "space_group": "C2/m", "share_of_atoms": 0.562, "formation_energy_eV_per_atom": -0.881, "structure_is_from": "Alexandria"}, {"formula": "SrSe", "space_group": "Fm-3m", "share_of_atoms": 0.25, "formation_energy_eV_per_atom": -2.388, "structure_is_from": "the Materials Project"}, {"formula": "NpSe2", "space_group": "Pbcm", "share_of_atoms": 0.188, "formation_energy_eV_per_atom": -1.643, "structure_is_by_analogy": true}], "energy_above_that_mixture_meV_per_atom": 26}, "structure": {"cell": {"a": 7.461, "b": 4.293, "c": 7.994, "beta": 107.8}, "sites": [["Tl", "1a", 0, 0, 0], ["Tl", "1e", 0.5, 0.5, 0], ["Sr", "1f", 0, 0.5, 0.5], ["Np", "1g", 0.5, 0, 0.5], ["Se", "2m", 0.265, 0, 0.713], ["Se", "2n", 0.2831, 0.5, 0.291]], "relaxed_in": "r²SCAN+rVV10", "before_relaxation": {"source": "a calculated one from the Alexandria database", "space_group": "P2/m", "cell": {"a": 7.541, "b": 4.336, "c": 8.055, "beta": 107.88}, "sites": [["Tl", "1a", 0, 0, 0], ["Tl", "1e", 0.5, 0.5, 0], ["Sr", "1f", 0, 0.5, 0.5], ["Np", "1g", 0.5, 0, 0.5], ["Se", "2m", 0.2657, 0, 0.7115], ["Se", "2n", 0.2871, 0.5, 0.2946]]}}, "notes_on_the_results": {"notes": ["Through its 6 Se, Tl1 shares edges with 6 Tl, 4 Sr and 2 Np, and corners with 6 Np. Through its 6 Se, Tl2 shares edges with 6 Tl, 2 Sr and 4 Np, and corners with 6 Sr. Through its 6 Se, Sr shares edges with 6 Tl, 2 Sr and 4 Np, and corners with 6 Tl. Through its 6 Se, Np shares edges with 6 Tl, 4 Sr and 2 Np, and corners with 6 Tl.", "The formation energy is relative to hcp Tl, fcc Sr (ferromagnetic in r²SCAN+rVV10, unlike the real metal; the moments lower that metal by about 8 meV per Sr atom), α-Np and trigonal Se.", "In rougher runs, whose k-points may differ, another magnetic order lies only 0.9 meV per Np above the one that is given, and has a gap in r²SCAN+rVV10 that is about 0.3 eV wider.", "Its gap is called direct or indirect in the zone of the magnetic cell, which is twice as large as the crystal's primitive cell and folds its bands. r²SCAN puts the filled 5f levels of neptunium too high and the empty ones too low, so the real gap may be much wider than r²SCAN's.", "Spin–orbit coupling changes the gap by at most a third, and on average narrows the direct gaps by under a third of the least one, so the bands are taken not to be inverted by it."]}, "run_times": {"relaxation_and_ground_state": ["The learned potential PET-OMat, first guess at the structure, which DFT may not use (8 atoms): 9 s on 4 vCPUs (AMD EPYC).", "r²SCAN+rVV10 single point, 4 runs (8 atoms, spin-polarised): from 2.0 min (36 k-points) to 3.1 min (80 k-points, light settings) on 4 vCPUs (Intel Xeon), summing to 10 min.", "r²SCAN+rVV10 single point, 9 runs (spin-polarised): from 26 s (8 atoms, 96 k-points, light settings) to 84 s (16 atoms, 40 k-points, light settings) on 16 vCPUs, summing to 9.9 min.", "r²SCAN+rVV10 relaxation, 4 runs (spin-polarised): from 2.1 min (8 atoms, 80 k-points, 6 steps) to 3.1 min (16 atoms, 80 k-points, 2 steps) on 16 vCPUs (Intel Xeon), summing to 9.8 min.", "r²SCAN+rVV10 single point with band energies, 3 runs (16 atoms, spin-polarised): from 99 s (30 k-points, bands at 12 k-points) to 2.7 min (80 k-points, bands at 31 k-points) on 16 vCPUs (Intel Xeon), summing to 6.9 min.", "r²SCAN+rVV10+SOC single point with band energies, 2 runs (16 atoms, 30 k-points): 13 min (bands at 12 k-points) and 49 min (with a search for the band edges over many further k-points) on 16 vCPUs (Intel Xeon).", "Together these used 24 vCPU-hours."]}}